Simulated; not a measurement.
{"formula": "GdYbAg2", "space_group": "Fm-3m", "property": "magnetic ground state among collinear orders", "method": {"name": "r²SCAN", "program": "dft", "known_error": "On compounds whose moments are Gd's in our tests, it told rightly whether a magnet has a net moment or is an antiferromagnet in 74 of 88, and gave a net moment to 14 of the 68 antiferromagnets. Its competing phases and elements may have used any of our builds. Put on one zero, their energies agreed within 0.13 meV per atom in nine of ten, but about one magnetic run in fifty ended in another state."}, "notes": ["The moments are spins alone, and a site's is that within a sphere whose radius is about 0.4 of its atom's shortest bond.", "The values with spin–orbit coupling rest on a further run, with no atom moved and the spins started along c. All the others leave it out.", "r²SCAN binds trivalent Yb too weakly, by about 0.6 eV for each Yb atom beyond its usual error, and divalent YbCl₂ by 0.4, in our tests against measurement. It also puts Yb's filled 4f levels too high, which narrows the gap of a compound of divalent Yb or closes it.", "r²SCAN can choose the wrong magnetic order in a metal."], "caution": "Some of these results are doubtful; see the notes after them.", "structure": {"cell": {"a": 7.268}, "sites": [["Gd", "4a", 0, 0, 0], ["Yb", "4b", 0.5, 0.5, 0.5], ["Ag", "8c", 0.25, 0.25, 0.25]], "relaxed_in": "r²SCAN", "starting_structure": "a calculated one from the Alexandria database"}, "values": {"magnetic_order": "antiferromagnetic", "kind_of_order_is_decided_in_this_method": true, "net_moment_μB_per_formula_unit": 0.0, "site_moments_μB": {"Gd": [7.2, -7.2], "Yb": [0.11, -0.11]}, "with_spin_orbit": {"sizes_of_spin_moments_μB": {"Gd": 7.17}}, "without_it_on_the_same_k_points": {"sizes_of_spin_moments_μB": {"Gd": 7.2}}, "list_of_orders": [{"order": "the ground state's order (spins opposed in 2/3 of the Gd–Gd pairs at 5.14 Å and none at 7.27 Å)", "energy_meV_per_magnetic_atom": -16.2}, {"order": "spins opposed in 2/3 of the Gd–Gd pairs at 5.14 Å and 1/3 at 7.27 Å", "energy_meV_per_magnetic_atom": -5.3}, {"order": "parallel spins", "energy_meV_per_magnetic_atom": 0}, {"order": "spins opposed in half of the Gd–Gd pairs at 5.14 Å and all at 7.27 Å", "energy_meV_per_magnetic_atom": 3.2}]}, "ground_state": {"method": "r²SCAN", "program": "dft", "energy_above_hull_meV_per_atom": 0}, "notes_on_the_results": {"notes": ["By their coarse meshes of k-points, the list's energies can be several meV off.", "Spins are opposed in 2/3 of the Gd–Gd pairs at 5.14 Å and in none at 7.27 Å. The spins form alternating (100) layers, 3.6 Å apart.", "This is the lowest state found from four collinear starts. The list's distances and energies, per Gd, are from rougher runs with fewer k-points, on the structure relaxed from parallel spins. With the two compared states relaxed and with the full k-points, this state lies 17.0 meV per Gd below parallel spins.", "In its magnetic order, a distortion strains the crystal by up to 0.5%, which is averaged out in the structure that is given.", "Spin–orbit coupling takes the ground state's density of states at the Fermi level from 0.98 to 1.44 per eV per atom. So large a change may come from a sharp peak, and is then unreliable."]}}